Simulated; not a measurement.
{"material": "amorphous Al₀.₆Ti₀.₄O₁.₇ on monolayer MoTe₂", "family": "amorphous insulators on monolayer channels", "design": {"channel": "MoTe2", "host": "Al", "guest": "Ti", "share": 0.4, "nitrogen": 0}, "what": "one periodic stack of amorphous Al₀.₆Ti₀.₄O₁.₇ and monolayer MoTe₂, with two interfaces", "formula": "Al34Mo12Ti23H8O101Te24", "method": "A stack is periodic, with one perfect trigonal prismatic sheet of 12 formula units between the two faces of a film of the insulator. The film was melted and quenched alone by the learned potential PET-MAD, with every mass set to 25 u, and four hydrogens on each face, which extra anions balance (two H₂O in an oxide). Restraints kept it within 21 Å, the anions apart, and each hydrogen on an anion near its face. That potential, with D3's dispersion, laid the sheet on the film and set the stack's height. Then r²SCAN+rVV10 relaxed its atoms for up to about eight steps at Γ, and r²SCAN at one other k-point lined up the sheet and the film's middle by the potentials at their atoms. The insulator's edges are medians over 6 cells of the glass alone, which PET-MAD quenched and r²SCAN relaxed. They are from PBE0 with 1/ε∞ of exact exchange, in one snapshot of PET-MAD's zero-point and 300 K vibrations. The sheet is cut from the 2H crystal, as r²SCAN+rVV10 relaxes that. Its edges are the free sheet's in HSE06, each moved as spin–orbit coupling moves r²SCAN's. The code is our DFT code, but for the crystal, the spin–orbit shifts and the glass's ε∞, which are VASP's.", "check_against_measurements": {"summary": "This method failed its check, against 20 barriers for holes by photoemission on MoS₂ and WS₂ of one or more layers. A change of insulator was 1.31 eV off (root mean square), where 0.5 was allowed and predicting no change gives 1.28. The values were 1.0 eV off, and the worst, one each of TiO₂ and ZnO, 2.5 eV. Three changes of channel on silica were 0.95 eV off, against 0.57. Six conduction edges by internal photoemission were from 0.4 eV too low to 1.4 eV too high. These figures are from before hydrogen was tethered to the anions in the melt. The channel's gap, which the barrier for electrons subtracts, is unchecked, as are the density, the permittivity and the bonds.", "properties": {}}, "caveats": ["The barriers rest on the dipoles of the film's faces, which the potential and the assumed amount of hydrogen set, and the standard errors leave that out. The potential feels no long-range field, and nothing keeps a film unpolarised. So a stack's barriers are for the film's middle, between faces whose own can differ by 2 eV. An insulator that is grown on a sheet may meet it quite differently, and its screening of the sheet's gap isn't included.", "A stack has a gap if r²SCAN gives it over 0.3 eV at its one k-point. The others are averaged in, and the mean is unsound if they are the majority.", "By our own rule, a cell is partly crystallised if its cations' strongest Bragg peak is over half a perfect crystal's. Glassy ones have 0.15 to 0.4 of it, and some lie between.", "The hybrid's gaps of these glasses can miss those of real films by about 2 eV either way. Silica's is 9.9 eV against a measured 8.9 (Afanas'ev and Stesmans, 2000).", "The quick quench leaves defects in some films, such as molecules of water, or silicon with under four anions."], "this_stack": {"electron_barrier_ev": 0.422, "hole_barrier_ev": 4.061, "r2scan_gap_at_one_k_point_ev": 0.502}, "mean_of_all_stacks": {"electron_barrier_ev": 0.632, "hole_barrier_ev": 3.848, "percent_with_a_gap": 100.0}, "partly_crystallised": false, "strongest_bragg_peak_of_the_cations": 0.197, "closest_pair_across_without_hydrogen": {"atoms": "Te–O", "angstrom": 3.15}, "hydrogens_on_no_anion": 0, "oxygens_with_two_or_more_hydrogens": 0, "quench_ps": 14.7, "structure_from_learned_potential": {"lattice_angstrom": [[12.271, 0.0, 0.0], [-6.135, 10.627, 0.0], [0.0, 0.0, 25.591]], "sites_fractional": [["Mo", 0.1666, 0.6756, 0.0528], ["Te", 0.8341, 0.343, 0.9833], ["Te", 0.8347, 0.3427, 0.1238], ["Mo", 0.3342, 0.0108, 0.0525], ["Te", 1.0, 0.676, 0.9827], ["Te", 0.0022, 0.6776, 0.1233], ["Mo", 0.1665, 0.1752, 0.054], ["Te", 0.8282, 0.8367, 0.9861], ["Te", 0.8338, 0.842, 0.1248], ["Mo", 0.3329, 0.5092, 0.0539], ["Te", 0.9994, 0.1744, 0.9839], ["Te", 0.0002, 0.1757, 0.124], ["Mo", 0.5016, 0.8432, 0.0533], ["Te", 0.1668, 0.5084, 0.9829], ["Te", 0.1659, 0.5092, 0.1232], ["Mo", 0.5018, 0.343, 0.0543], ["Te", 0.1657, 0.0087, 0.9833], ["Te", 0.1672, 0.0086, 0.1237], ["Mo", 0.6646, 0.6728, 0.0561], ["Te", 0.3338, 0.342, 0.984], ["Te", 0.3337, 0.3427, 0.1239], ["Mo", 0.8328, 0.0081, 0.0544], ["Te", 0.501, 0.6746, 0.9841], ["Te", 0.498, 0.6762, 0.1248], ["Mo", 0.6679, 0.176, 0.0538], ["Te", 0.3342, 0.8426, 0.9827], ["Te", 0.3346, 0.8448, 0.1215], ["Mo", 0.8345, 0.5098, 0.0538], ["Te", 0.5024, 0.1778, 0.9834], ["Te", 0.5004, 0.1748, 0.1238], ["Mo", 0.9997, 0.842, 0.0539], ["Te", 0.6674, 0.51, 0.9841], ["Te", 0.6684, 0.5079, 0.1255], ["Mo", 0.0006, 0.3426, 0.0535], ["Te", 0.6682, 0.0092, 0.9833], ["Te", 0.6668, 0.009, 0.1244], ["O", 0.1586, 0.302, 0.7893], ["O", 0.2364, 0.4385, 0.5781], ["Ti", 0.295, 0.9516, 0.7069], ["O", 0.4982, 0.0135, 0.3889], ["Al", 0.917, 0.1027, 0.7067], ["Al", 0.2514, 0.149, 0.4327], ["O", 0.8029, 0.549, 0.467], ["O", 0.1606, 0.6161, 0.466], ["Ti", 0.7671, 0.8855, 0.5107], ["Ti", 0.8056, 0.622, 0.8005], ["O", 0.903, 0.9135, 0.5587], ["Al", 0.9567, 0.3811, 0.3367], ["Al", 0.4331, 0.8636, 0.6172], ["O", 0.0028, 0.6771, 0.6432], ["O", 0.8092, 0.6253, 0.2731], ["O", 0.9911, 0.8209, 0.4762], ["O", 0.1828, 0.692, 0.8568], ["Ti", 0.8457, 0.5435, 0.6306], ["O", 0.5267, 0.4873, 0.4365], ["O", 0.1267, 0.9113, 0.5791], ["O", 0.041, 0.0795, 0.7264], ["O", 0.6962, 0.3444, 0.2513], ["Al", 0.5382, 0.3499, 0.7603], ["Al", 0.247, 0.7708, 0.4514], ["O", 0.2827, 0.7902, 0.7208], ["O", 0.2035, 0.1276, 0.8261], ["O", 0.4138, 0.3762, 0.7477], ["Al", 0.7063, 0.2528, 0.3094], ["O", 0.697, 0.7664, 0.6229], ["O", 0.3597, 0.1216, 0.5474], ["O", 0.169, 0.5759, 0.664], ["O", 0.6856, 0.7159, 0.5174], ["O", 0.1886, 0.3905, 0.4753], ["Ti", 0.7864, 0.8663, 0.3798], ["O", 0.5736, 0.2778, 0.4832], ["O", 0.941, 0.4021, 0.4859], ["O", 0.5242, 0.032, 0.4867], ["O", 0.2341, 0.691, 0.333], ["O", 0.661, 0.111, 0.7953], ["O", 0.5059, 0.5766, 0.6007], ["O", 0.5613, 0.2754, 0.6015], ["Al", 0.067, 0.1009, 0.7956], ["O", 0.6436, 0.7228, 0.7166], ["Al", 0.214, 0.8241, 0.3372], ["Al", 0.381, 0.0314, 0.4989], ["O", 0.836, 0.6645, 0.5674], ["O", 0.991, 0.8957, 0.245], ["Al", 0.8306, 0.9232, 0.6182], ["O", 0.3464, 0.0159, 0.7725], ["O", 0.5323, 0.0275, 0.5986], ["O", 0.2753, 0.8279, 0.6219], ["O", 0.7244, 0.9024, 0.8213], ["Al", 0.7689, 0.0571, 0.798], ["O", 0.9705, 0.928, 0.7964], ["O", 0.8675, 0.9423, 0.4546], ["O", 0.3628, 0.1016, 0.4422], ["Al", 0.6513, 0.8393, 0.7577], ["O", 0.3627, 0.3481, 0.5273], ["O", 0.4867, 0.2235, 0.807], ["O", 0.7404, 0.977, 0.5699], ["O", 0.6835, 0.9508, 0.3871], ["Al", 0.2027, 0.5415, 0.3528], ["O", 0.9332, 0.1435, 0.8113], ["O", 0.4656, 0.8238, 0.5553], ["O", 0.5845, 0.2586, 0.7164], ["Al", 0.7712, 0.7197, 0.6858], ["Ti", 0.6729, 0.5908, 0.4637], ["Ti", 0.3096, 0.4355, 0.7353], ["O", 0.1834, 0.3497, 0.6861], ["O", 0.4875, 0.0291, 0.698], ["O", 0.7255, 0.1872, 0.4267], ["O", 0.8986, 0.8754, 0.6704], ["Al", 0.0017, 0.0837, 0.4294], ["O", 0.9762, 0.3358, 0.6253], ["O", 0.7644, 0.9958, 0.7327], ["O", 0.1133, 0.0285, 0.404], ["Ti", 0.5774, 0.1673, 0.6453], ["O", 0.3139, 0.0787, 0.6593], ["O", 0.7693, 0.7111, 0.8451], ["O", 0.9158, 0.0447, 0.3672], ["O", 0.9137, 0.5889, 0.8385], ["O", 0.7767, 0.8247, 0.3064], ["Ti", 0.3681, 0.6967, 0.7295], ["Al", 0.825, 0.4947, 0.2662], ["O", 0.9327, 0.9767, 0.8932], ["Al", 0.0952, 0.4578, 0.4579], ["Al", 0.8469, 0.8735, 0.8427], ["O", 0.2369, 0.7027, 0.2221], ["O", 0.7517, 0.1641, 0.5334], ["Ti", 0.8641, 0.1744, 0.587], ["O", 0.1333, 0.1498, 0.4796], ["O", 0.9919, 0.218, 0.5432], ["O", 0.062, 0.4372, 0.39], ["O", 0.0949, 0.4712, 0.2964], ["O", 0.3214, 0.5282, 0.383], ["Ti", 0.908, 0.5343, 0.5128], ["Al", 0.3924, 0.497, 0.5533], ["O", 0.1242, 0.8753, 0.7133], ["O", 0.6708, 0.4832, 0.7809], ["Al", 0.0526, 0.8664, 0.4138], ["Al", 0.0104, 0.3014, 0.7885], ["Al", 0.4625, 0.7479, 0.4976], ["Al", 0.8718, 0.3201, 0.6777], ["Al", 0.5385, 0.6835, 0.6552], ["Al", 0.8161, 0.1127, 0.3826], ["O", 0.4964, 0.7985, 0.7687], ["O", 0.5803, 0.2333, 0.3571], ["O", 0.2708, 0.8698, 0.5075], ["O", 0.8672, 0.7217, 0.7396], ["Al", 0.5526, 0.9351, 0.4285], ["Al", 0.1847, 0.8041, 0.5667], ["Al", 0.3288, 0.1044, 0.8262], ["O", 0.9254, 0.182, 0.4391], ["O", 0.8479, 0.445, 0.682], ["O", 0.2804, 0.5535, 0.7702], ["Ti", 0.9696, 0.8074, 0.5437], ["O", 0.3032, 0.2968, 0.4072], ["O", 0.3244, 0.9634, 0.3111], ["O", 0.4764, 0.7862, 0.6618], ["O", 0.8414, 0.4225, 0.3233], ["Ti", 0.3537, 0.4482, 0.4341], ["O", 0.7411, 0.1978, 0.6452], ["Al", 0.8417, 0.2375, 0.477], ["Ti", 0.1174, 0.6853, 0.6908], ["O", 0.8348, 0.4504, 0.5709], ["Ti", 0.5675, 0.1788, 0.4246], ["O", 0.4033, 0.5723, 0.6925], ["O", 0.6204, 0.8905, 0.4841], ["Ti", 0.9209, 0.7764, 0.2963], ["O", 0.1736, 0.8253, 0.4043], ["O", 0.9306, 0.8098, 0.3676], ["O", 0.332, 0.0228, 0.8813], ["O", 0.8974, 0.0839, 0.6394], ["Al", 0.6064, 0.9991, 0.5407], ["O", 0.4036, 0.7938, 0.4428], ["O", 0.9313, 0.2574, 0.7261], ["O", 0.0462, 0.6078, 0.7497], ["O", 0.174, 0.1774, 0.5901], ["Ti", 0.15, 0.431, 0.6372], ["Al", 0.4801, 0.0575, 0.3254], ["O", 0.4181, 0.5911, 0.4977], ["Ti", 0.5349, 0.1215, 0.762], ["O", 0.0449, 0.6827, 0.54], ["O", 0.0096, 0.4151, 0.8256], ["O", 0.7171, 0.5772, 0.6489], ["Ti", 0.047, 0.5769, 0.8196], ["O", 0.6019, 0.1051, 0.2828], ["O", 0.7043, 0.7205, 0.4149], ["O", 0.0692, 0.7455, 0.2997], ["Ti", 0.2392, 0.0782, 0.5985], ["Ti", 0.1068, 0.6231, 0.2673], ["O", 0.8383, 0.2218, 0.3325], ["Ti", 0.5118, 0.3183, 0.5386], ["Al", 0.9914, 0.8966, 0.7285], ["O", 0.6102, 0.4893, 0.5371], ["Al", 0.6712, 0.6256, 0.5821], ["Ti", 0.1634, 0.2654, 0.5311], ["O", 0.9646, 0.5417, 0.2314], ["H", 0.6372, 0.3007, 0.2237], ["H", 0.0713, 0.9706, 0.2501], ["H", 0.3172, 0.7605, 0.2376], ["H", 0.7896, 0.892, 0.2832], ["H", 0.2126, 0.781, 0.8603], ["H", 0.0183, 0.994, 0.8951], ["H", 0.2004, 0.3224, 0.8229], ["H", 0.404, 0.0123, 0.8846]]}, "structure_after_r2scan": {"lattice_angstrom": [[12.271, 0.0, 0.0], [-6.135, 10.627, 0.0], [0.0, 0.0, 25.591]], "sites_fractional": [["Mo", 0.15, 0.6824, 0.0481], ["Te", 0.8217, 0.3549, 0.9789], ["Te", 0.8213, 0.3538, 0.116], ["Mo", 0.3233, 0.0261, 0.0476], ["Te", 0.9886, 0.688, 0.9765], ["Te", 0.9889, 0.6889, 0.1193], ["Mo", 0.1503, 0.1836, 0.048], ["Te", 0.816, 0.8485, 0.9812], ["Te", 0.8195, 0.8526, 0.1165], ["Mo", 0.3208, 0.525, 0.0479], ["Te", 0.9884, 0.1884, 0.9766], ["Te", 0.9876, 0.1869, 0.1191], ["Mo", 0.4947, 0.8533, 0.0478], ["Te", 0.1539, 0.5202, 0.9765], ["Te", 0.1533, 0.5191, 0.1188], ["Mo", 0.4929, 0.3534, 0.0481], ["Te", 0.1555, 0.0208, 0.9778], ["Te", 0.1552, 0.0208, 0.1188], ["Mo", 0.6465, 0.6785, 0.0488], ["Te", 0.3216, 0.354, 0.9793], ["Te", 0.3215, 0.3542, 0.1164], ["Mo", 0.8215, 0.0251, 0.0476], ["Te", 0.4875, 0.6855, 0.9764], ["Te", 0.4861, 0.6861, 0.1198], ["Mo", 0.6507, 0.1827, 0.0474], ["Te", 0.3228, 0.8527, 0.9802], ["Te", 0.3235, 0.8555, 0.1153], ["Mo", 0.822, 0.5259, 0.048], ["Te", 0.4889, 0.1879, 0.9764], ["Te", 0.4894, 0.1871, 0.1191], ["Mo", 0.9915, 0.8532, 0.0482], ["Te", 0.6543, 0.5193, 0.9767], ["Te", 0.6549, 0.5187, 0.1198], ["Mo", 0.9918, 0.3534, 0.0478], ["Te", 0.6554, 0.0204, 0.9761], ["Te", 0.6559, 0.0209, 0.1189], ["O", 0.1712, 0.3219, 0.7908], ["O", 0.2388, 0.4363, 0.5784], ["Ti", 0.2918, 0.9456, 0.7036], ["O", 0.5016, 0.0113, 0.3911], ["Al", 0.9213, 0.0992, 0.7119], ["Al", 0.2568, 0.15, 0.435], ["O", 0.8198, 0.5542, 0.4693], ["O", 0.1462, 0.6133, 0.4707], ["Ti", 0.7714, 0.8845, 0.5134], ["Ti", 0.803, 0.6143, 0.8022], ["O", 0.9061, 0.9143, 0.561], ["Al", 0.9659, 0.3804, 0.3367], ["Al", 0.4435, 0.8734, 0.6209], ["O", 0.0024, 0.6758, 0.6454], ["O", 0.8112, 0.6188, 0.2773], ["O", 0.9987, 0.8237, 0.4779], ["O", 0.1877, 0.6938, 0.8526], ["Ti", 0.8491, 0.5422, 0.6296], ["O", 0.5349, 0.4901, 0.4401], ["O", 0.1322, 0.9177, 0.5809], ["O", 0.0308, 0.0599, 0.7358], ["O", 0.7013, 0.3394, 0.2529], ["Al", 0.5358, 0.3439, 0.7618], ["Al", 0.2464, 0.7686, 0.4545], ["O", 0.2792, 0.7845, 0.7213], ["O", 0.1978, 0.1235, 0.8241], ["O", 0.418, 0.3806, 0.7491], ["Al", 0.7142, 0.2507, 0.3108], ["O", 0.6976, 0.764, 0.6246], ["O", 0.3677, 0.1243, 0.5493], ["O", 0.1679, 0.5761, 0.6625], ["O", 0.6881, 0.7145, 0.5193], ["O", 0.1964, 0.3935, 0.4758], ["Ti", 0.7924, 0.8633, 0.3811], ["O", 0.5811, 0.2788, 0.4841], ["O", 0.9478, 0.3965, 0.4856], ["O", 0.529, 0.0325, 0.4883], ["O", 0.2399, 0.6908, 0.334], ["O", 0.6545, 0.1018, 0.7951], ["O", 0.508, 0.5744, 0.6021], ["O", 0.5709, 0.2784, 0.6024], ["Al", 0.0401, 0.0605, 0.8087], ["O", 0.6429, 0.7172, 0.7182], ["Al", 0.219, 0.8224, 0.3385], ["Al", 0.3868, 0.0331, 0.5007], ["O", 0.8402, 0.67, 0.5706], ["O", 0.9809, 0.8826, 0.2437], ["Al", 0.8331, 0.9198, 0.6213], ["O", 0.3435, 0.0104, 0.769], ["O", 0.5421, 0.0335, 0.5992], ["O", 0.2874, 0.8449, 0.6248], ["O", 0.7258, 0.8968, 0.8228], ["Al", 0.7663, 0.0524, 0.8005], ["O", 0.9564, 0.891, 0.7983], ["O", 0.8723, 0.9419, 0.4578], ["O", 0.3679, 0.1019, 0.444], ["Al", 0.6529, 0.8361, 0.7588], ["O", 0.3709, 0.3498, 0.5286], ["O", 0.4792, 0.2141, 0.8061], ["O", 0.7435, 0.9756, 0.573], ["O", 0.6869, 0.9474, 0.3899], ["Al", 0.2114, 0.5416, 0.3513], ["O", 0.9317, 0.1381, 0.8122], ["O", 0.4679, 0.8255, 0.5586], ["O", 0.583, 0.2532, 0.7166], ["Al", 0.7687, 0.7101, 0.6868], ["Ti", 0.6835, 0.5905, 0.4666], ["Ti", 0.3102, 0.4371, 0.7387], ["O", 0.1862, 0.3508, 0.6881], ["O", 0.4875, 0.0254, 0.6955], ["O", 0.7305, 0.1821, 0.4287], ["O", 0.8979, 0.8661, 0.6719], ["Al", 0.0065, 0.0818, 0.4314], ["O", 0.9813, 0.3326, 0.6274], ["O", 0.7643, 0.9929, 0.7347], ["O", 0.119, 0.0292, 0.406], ["Ti", 0.5866, 0.1712, 0.6469], ["O", 0.3108, 0.0815, 0.6613], ["O", 0.756, 0.694, 0.8483], ["O", 0.9184, 0.0386, 0.3692], ["O", 0.9154, 0.5891, 0.8401], ["O", 0.7729, 0.8137, 0.3095], ["Ti", 0.3726, 0.7002, 0.7306], ["Al", 0.8297, 0.4906, 0.2669], ["O", 0.9586, 0.9972, 0.8781], ["Al", 0.1011, 0.4574, 0.4578], ["Al", 0.8375, 0.8555, 0.8466], ["O", 0.239, 0.7045, 0.221], ["O", 0.758, 0.1614, 0.5352], ["Ti", 0.8671, 0.1708, 0.5909], ["O", 0.1388, 0.1508, 0.4814], ["O", 0.9958, 0.2178, 0.545], ["O", 0.0724, 0.4405, 0.39], ["O", 0.103, 0.471, 0.2962], ["O", 0.3288, 0.5297, 0.3843], ["Ti", 0.933, 0.5408, 0.5104], ["Al", 0.3953, 0.4956, 0.5547], ["O", 0.1215, 0.865, 0.7136], ["O", 0.672, 0.4711, 0.7834], ["Al", 0.058, 0.8668, 0.4151], ["Al", 0.0165, 0.2982, 0.7926], ["Al", 0.4658, 0.7487, 0.5014], ["Al", 0.8794, 0.3192, 0.6804], ["Al", 0.5388, 0.6818, 0.6565], ["Al", 0.8197, 0.1092, 0.3843], ["O", 0.5006, 0.8035, 0.7698], ["O", 0.5877, 0.2319, 0.3593], ["O", 0.2753, 0.872, 0.5095], ["O", 0.8624, 0.7037, 0.7385], ["Al", 0.5547, 0.9318, 0.4304], ["Al", 0.1937, 0.8133, 0.57], ["Al", 0.32, 0.0942, 0.8238], ["O", 0.9314, 0.1793, 0.4401], ["O", 0.8485, 0.4402, 0.6802], ["O", 0.2864, 0.5617, 0.7714], ["Ti", 0.9747, 0.8081, 0.5458], ["O", 0.3112, 0.2988, 0.4098], ["O", 0.3301, 0.9622, 0.313], ["O", 0.4835, 0.7899, 0.6634], ["O", 0.849, 0.4197, 0.324], ["Ti", 0.3611, 0.4505, 0.4359], ["O", 0.7491, 0.1957, 0.647], ["Al", 0.8482, 0.2334, 0.4788], ["Ti", 0.1114, 0.6772, 0.695], ["O", 0.8548, 0.4608, 0.5687], ["Ti", 0.5742, 0.1776, 0.4264], ["O", 0.4002, 0.5727, 0.6923], ["O", 0.6227, 0.8899, 0.4868], ["Ti", 0.9235, 0.7717, 0.2973], ["O", 0.1773, 0.8233, 0.4059], ["O", 0.9368, 0.8122, 0.3688], ["O", 0.3132, 0.9995, 0.8754], ["O", 0.9019, 0.0803, 0.6433], ["Al", 0.6117, 0.9998, 0.5423], ["O", 0.4026, 0.79, 0.4463], ["O", 0.9379, 0.2563, 0.7287], ["O", 0.0407, 0.5907, 0.7514], ["O", 0.1787, 0.1826, 0.5915], ["Ti", 0.1553, 0.4319, 0.6388], ["Al", 0.4857, 0.055, 0.3272], ["O", 0.421, 0.5919, 0.4997], ["Ti", 0.5297, 0.1129, 0.7615], ["O", 0.0534, 0.6915, 0.5448], ["O", 0.0046, 0.4077, 0.829], ["O", 0.7151, 0.5703, 0.6484], ["Ti", 0.0453, 0.5699, 0.8227], ["O", 0.6108, 0.1006, 0.2868], ["O", 0.7164, 0.7195, 0.4185], ["O", 0.074, 0.7446, 0.3013], ["Ti", 0.2448, 0.0837, 0.5995], ["Ti", 0.1124, 0.6244, 0.2668], ["O", 0.8469, 0.2205, 0.3346], ["Ti", 0.5192, 0.3197, 0.5396], ["Al", 0.9875, 0.8836, 0.7302], ["O", 0.621, 0.4902, 0.5388], ["Al", 0.674, 0.6246, 0.584], ["Ti", 0.1647, 0.2667, 0.533], ["O", 0.9696, 0.5423, 0.2321], ["H", 0.6478, 0.2972, 0.2236], ["H", 0.052, 0.9667, 0.2423], ["H", 0.3177, 0.7788, 0.2297], ["H", 0.774, 0.8699, 0.2829], ["H", 0.2094, 0.78, 0.8603], ["H", 0.0189, 0.9898, 0.9001], ["H", 0.2049, 0.2895, 0.817], ["H", 0.3833, 0.9863, 0.8807]]}, "definitions": "The barrier for holes is the channel's valence edge less the insulator's, and that for electrons is the insulator's conduction edge less the channel's. By our own rule, the glass's valence edge passes over one filled level for every 20 anions, which in oxides usually puts it 0.2 to 0.7 eV under the highest, and with nitrogen can put it further. Its conduction edge passes over up to as many empty levels that are spread over fewer than ten atoms.", "run_times": ["r²SCAN and HSE06 on the channel in our DFT code, 2 runs (3 to 12 atoms): 17 to 235 s each on 16 vCPUs (AMD EPYC, Intel Xeon).", "melt, quench and vibrations of the glass with PET-MAD, 6 runs (116 atoms): 2,642 to 3,675 s each on 4 vCPUs (AMD EPYC).", "r²SCAN relaxation of the glass in our DFT code, 6 runs (116 atoms): 158 to 396 s each on 16 vCPUs (AMD EPYC, Intel Xeon).", "levels of the glass in our DFT code, once with HSE06 and twice with dielectric-dependent PBE0, 6 runs (116 atoms): 231 to 496 s each on 16 vCPUs (AMD EPYC, Intel Xeon).", "melt and quench of the film with PET-MAD, 16 runs (166 atoms): 1,756 to 3,753 s each on 4 vCPUs (AMD EPYC, Intel Xeon).", "relaxation of the sheet on the film with PET-MAD and D3, 16 runs (202 atoms): 472 to 1,254 s each on 4 vCPUs (AMD EPYC).", "r²SCAN+rVV10 relaxation of the stack in our DFT code, 16 runs (202 atoms): 132 to 558 s each on 16 vCPUs (AMD EPYC, Intel Xeon)."]}